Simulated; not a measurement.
{"series": "Wurtzites with 4 Gd on cation sites, in a cell of 48 formula units, stress-free", "what_changes": "the host", "about": "These values are gathered from the members' own records, and the series may have further members that aren't given here. A pair of members is compared in the methods that have both. The methods disagree on it if two put it in opposite orders, each by more than any stated margin, and it's otherwise too close to tell if one is within that margin. Signs are counted likewise. A percentage is null where the mean size is within the margin. Agreement between methods doesn't show that they're right.", "quantities": [{"quantity": "the rock salt phase's energy over the wurtzite phase's, in meV per formula unit", "methods_and_checks": ["DFT, from structures that the learned potential PET-MAD proposed. Each semilocal functional has its own relaxations, and any other method is a single point on those of r²SCAN+rVV10. Rock salt's cations are always quasi-random. The nearest checks against measurements follow, for r²SCAN+rVV10. The dopant's share past which rock salt is lower than wurtzite, against where it first appears in films: 33% off on 4 values (mark 25%). This missed our marks. It's 49% against 35 to 40% in AlScN, 37% against 58% in ZnMgO, and 19% against 30% in AlCrN."], "members": [{"member": "AlN", "r²SCAN+rVV10": 379.3, "r²SCAN": 421.0, "PBEsol": 275.5, "LDA": 267.4, "HSE06": 373.6}, {"member": "GaN", "note": "Its own record lists a doubt. In r²SCAN, the rock salt phase distorted past our own limit of 0.40 Å rms.", "r²SCAN+rVV10": 765.9, "PBEsol": 723.7, "LDA": 739.1, "HSE06": 831.6}, {"member": "Al0.75Sc0.25N", "r²SCAN+rVV10": 219.8, "r²SCAN": 264.0, "PBEsol": 136.2, "LDA": 120.2, "HSE06": 229.2}, {"member": "Al0.67Sc0.33N", "r²SCAN+rVV10": 159.4, "r²SCAN": 203.9, "PBEsol": 86.2, "LDA": 68.1, "HSE06": 173.6}, {"member": "Al0.83Sc0.17N", "r²SCAN+rVV10": 266.0, "r²SCAN": 309.7, "PBEsol": 175.9, "LDA": 162.3, "HSE06": 270.3}, {"member": "Ga0.75Sc0.25N", "r²SCAN+rVV10": 413.2, "r²SCAN": 462.4, "PBEsol": 383.8, "LDA": 379.9, "HSE06": 474.6}], "agreement": {"margin": 2.0, "all methods": {"on_each_member's_sign": {"agree": 6, "disagree": 0}, "on_each_pair's_order": {"agree": 15, "disagree": 0}}, "PBEsol against r²SCAN+rVV10": {"on_each_member's_sign": {"agree": 6, "disagree": 0}, "on_each_pair's_order": {"agree": 15, "disagree": 0}, "mean_difference": -70.4, "mean_absolute_difference_as_percent_of_the_mean_size": 19.2, "mean_absolute_difference_in_changes_between_members_as_percent_of_their_mean_size": 14.1}, "LDA against r²SCAN+rVV10": {"on_each_member's_sign": {"agree": 6, "disagree": 0}, "on_each_pair's_order": {"agree": 15, "disagree": 0}, "mean_difference": -77.8, "mean_absolute_difference_as_percent_of_the_mean_size": 21.2, "mean_absolute_difference_in_changes_between_members_as_percent_of_their_mean_size": 17.3}, "HSE06 against r²SCAN+rVV10": {"on_each_member's_sign": {"agree": 6, "disagree": 0}, "on_each_pair's_order": {"agree": 15, "disagree": 0}, "mean_difference": 24.9, "mean_absolute_difference_as_percent_of_the_mean_size": 7.3, "mean_absolute_difference_in_changes_between_members_as_percent_of_their_mean_size": 14.3}, "r²SCAN against r²SCAN+rVV10": {"on_each_member's_sign": {"agree": 5, "disagree": 0}, "on_each_pair's_order": {"agree": 10, "disagree": 0}, "mean_difference": 44.7, "mean_absolute_difference_as_percent_of_the_mean_size": 15.5, "mean_absolute_difference_in_changes_between_members_as_percent_of_their_mean_size": 2.4}}}, {"quantity": "the wurtzite phase's gap, in eV", "methods_and_checks": ["DFT, from structures that the learned potential PET-MAD proposed. Each semilocal functional has its own relaxations, and any other method is a single point on those of r²SCAN+rVV10. The gap counts a defect's level. The nearest checks against measurements follow. The HSE06 gap, against AlScN, AlBN, AlYN and ZnMgO films: 12% off on 13 values (mark 10%); the changes are 39% off; 7 of 8 go the right way. This missed our marks."], "members": [{"member": "AlN", "r²SCAN+rVV10": 4.07, "r²SCAN": 4.08, "PBEsol": 3.39, "LDA": 3.61, "HSE06": 4.82}, {"member": "GaN", "r²SCAN+rVV10": 2.29, "r²SCAN": 2.29, "PBEsol": 1.83, "LDA": 2.04, "HSE06": 3.18}, {"member": "Al0.75Sc0.25N", "r²SCAN+rVV10": 3.53, "r²SCAN": 3.56, "PBEsol": 3.08, "LDA": 3.04, "HSE06": 4.38}, {"member": "Al0.67Sc0.33N", "r²SCAN+rVV10": 3.39, "r²SCAN": 3.42, "PBEsol": 2.97, "LDA": 2.96, "HSE06": 4.22}, {"member": "Al0.83Sc0.17N", "r²SCAN+rVV10": 3.68, "r²SCAN": 3.71, "PBEsol": 3.23, "LDA": 3.21, "HSE06": 4.51}, {"member": "Ga0.75Sc0.25N", "r²SCAN+rVV10": 2.66, "r²SCAN": 2.66, "PBEsol": 2.21, "LDA": 2.37, "HSE06": 3.47}], "agreement": {"margin": 0.03, "all methods": {"on_each_member's_sign": {"agree": 6, "disagree": 0}, "on_each_pair's_order": {"agree": 15, "disagree": 0}}, "r²SCAN against r²SCAN+rVV10": {"on_each_member's_sign": {"agree": 6, "disagree": 0}, "on_each_pair's_order": {"agree": 15, "disagree": 0}, "mean_difference": 0.0167, "mean_absolute_difference_as_percent_of_the_mean_size": 0.5, "mean_absolute_difference_in_changes_between_members_as_percent_of_their_mean_size": 2.1}, "PBEsol against r²SCAN+rVV10": {"on_each_member's_sign": {"agree": 6, "disagree": 0}, "on_each_pair's_order": {"agree": 15, "disagree": 0}, "mean_difference": -0.485, "mean_absolute_difference_as_percent_of_the_mean_size": 14.8, "mean_absolute_difference_in_changes_between_members_as_percent_of_their_mean_size": 11.0}, "LDA against r²SCAN+rVV10": {"on_each_member's_sign": {"agree": 6, "disagree": 0}, "on_each_pair's_order": {"agree": 15, "disagree": 0}, "mean_difference": -0.398, "mean_absolute_difference_as_percent_of_the_mean_size": 12.2, "mean_absolute_difference_in_changes_between_members_as_percent_of_their_mean_size": 14.6}, "HSE06 against r²SCAN+rVV10": {"on_each_member's_sign": {"agree": 6, "disagree": 0}, "on_each_pair's_order": {"agree": 15, "disagree": 0}, "mean_difference": 0.827, "mean_absolute_difference_as_percent_of_the_mean_size": 25.3, "mean_absolute_difference_in_changes_between_members_as_percent_of_their_mean_size": 6.8}}}, {"quantity": "the barrier to uniform reversal by the layered hexagonal structure, in meV per formula unit", "methods_and_checks": ["DFT, from structures that the learned potential PET-MAD proposed. Each semilocal functional has its own relaxations, and any other method is a single point on those of r²SCAN+rVV10. A barrier is its top over the starting state, so it leaves out the larger climb from any lower structure on the way. Barriers have no measured values. The nearest checks against measurements follow, for r²SCAN+rVV10. The steepest slope of a uniform reversal's energy against its polarisation, in stress-free cells, against alloy films' coercive fields: 4.0 times as large on 9 values (mark 50%). This missed our marks. In clamped AlScN it's 6 times. Films switch by nuclei and moving walls. That slope's relative changes, against those of coercive fields: the changes are 39% off; 12 of 14 go the right way. This met our marks."], "members": [{"member": "AlN", "r²SCAN+rVV10": 234.5, "r²SCAN": 243.8, "PBEsol": 193.2, "LDA": 193.1, "HSE06": 230.8}, {"member": "GaN", "r²SCAN+rVV10": 423.0, "r²SCAN": 428.7, "PBEsol": 397.6, "LDA": 413.2, "HSE06": 424.7}, {"member": "Al0.75Sc0.25N", "r²SCAN+rVV10": 141.3, "r²SCAN": 150.6, "PBEsol": 102.9, "LDA": 98.9, "HSE06": 138.4}, {"member": "Al0.67Sc0.33N", "r²SCAN+rVV10": 106.2, "r²SCAN": 115.6, "PBEsol": 72.6, "LDA": 67.3, "HSE06": 104.6}, {"member": "Al0.83Sc0.17N", "r²SCAN+rVV10": 170.8, "r²SCAN": 180.5, "PBEsol": 129.6, "LDA": 126.2, "HSE06": 167.5}, {"member": "Ga0.75Sc0.25N", "r²SCAN+rVV10": 230.1, "r²SCAN": 239.7, "PBEsol": 207.7, "LDA": 211.0, "HSE06": 237.2}], "agreement": {"margin": 2.0, "all methods": {"on_each_member's_sign": {"agree": 6, "disagree": 0}, "on_each_pair's_order": {"agree": 14, "disagree": 1}}, "r²SCAN against r²SCAN+rVV10": {"on_each_member's_sign": {"agree": 6, "disagree": 0}, "on_each_pair's_order": {"agree": 15, "disagree": 0}, "mean_difference": 8.83, "mean_absolute_difference_as_percent_of_the_mean_size": 4.1, "mean_absolute_difference_in_changes_between_members_as_percent_of_their_mean_size": 1.1}, "PBEsol against r²SCAN+rVV10": {"on_each_member's_sign": {"agree": 6, "disagree": 0}, "on_each_pair's_order": {"agree": 14, "disagree": 1}, "mean_difference": -33.7, "mean_absolute_difference_as_percent_of_the_mean_size": 15.5, "mean_absolute_difference_in_changes_between_members_as_percent_of_their_mean_size": 7.6}, "LDA against r²SCAN+rVV10": {"on_each_member's_sign": {"agree": 6, "disagree": 0}, "on_each_pair's_order": {"agree": 14, "disagree": 1}, "mean_difference": -32.7, "mean_absolute_difference_as_percent_of_the_mean_size": 15.0, "mean_absolute_difference_in_changes_between_members_as_percent_of_their_mean_size": 12.8}, "HSE06 against r²SCAN+rVV10": {"on_each_member's_sign": {"agree": 6, "disagree": 0}, "on_each_pair's_order": {"agree": 14, "disagree": 1}, "mean_difference": -0.45, "mean_absolute_difference_as_percent_of_the_mean_size": 1.6, "mean_absolute_difference_in_changes_between_members_as_percent_of_their_mean_size": 3.7}}}, {"quantity": "the barrier on the lowest free path found, in meV per formula unit", "methods_and_checks": ["DFT, from structures that the learned potential PET-MAD proposed. Each semilocal functional has its own relaxations, and any other method is a single point on those of r²SCAN+rVV10. A barrier is its top over the starting state, so it leaves out the larger climb from any lower structure on the way. On a free path the rows of atoms needn't reverse in step, so its barrier depends on the cell's size. The main method is r²SCAN+rVV10. The other methods have only the saddle that is highest in the main one. Barriers have no measured values. The nearest checks against measurements follow, for r²SCAN+rVV10. The steepest slope of a uniform reversal's energy against its polarisation, in stress-free cells, against alloy films' coercive fields: 4.0 times as large on 9 values (mark 50%). This missed our marks. In clamped AlScN it's 6 times. Films switch by nuclei and moving walls. That slope's relative changes, against those of coercive fields: the changes are 39% off; 12 of 14 go the right way. This met our marks."], "members": [{"member": "AlN", "r²SCAN+rVV10": 71.6, "r²SCAN": 68.2, "PBEsol": 70.4, "LDA": 73.5, "HSE06": 67.7}, {"member": "GaN", "r²SCAN+rVV10": 100.0, "r²SCAN": 93.6, "PBEsol": 93.9, "LDA": 100.9, "HSE06": 90.2}, {"member": "Al0.75Sc0.25N", "r²SCAN+rVV10": 65.5, "r²SCAN": 62.9, "PBEsol": 61.1, "LDA": 63.8, "HSE06": 60.6}, {"member": "Al0.67Sc0.33N", "r²SCAN+rVV10": 62.6, "r²SCAN": 61.5, "PBEsol": 56.9, "LDA": 57.1, "HSE06": 60.0}, {"member": "Al0.83Sc0.17N", "r²SCAN+rVV10": 63.4, "r²SCAN": 60.7, "PBEsol": 61.3, "LDA": 64.0, "HSE06": 59.1}, {"member": "Ga0.75Sc0.25N", "r²SCAN+rVV10": 78.6, "r²SCAN": 74.6, "PBEsol": 72.6, "LDA": 77.8, "HSE06": 72.0}], "agreement": {"margin": 2.0, "all methods": {"on_each_member's_sign": {"agree": 6, "disagree": 0}, "on_each_pair's_order": {"agree": 12, "disagree": 0, "too_close_to_tell": 3}}, "r²SCAN against r²SCAN+rVV10": {"on_each_member's_sign": {"agree": 6, "disagree": 0}, "on_each_pair's_order": {"agree": 13, "disagree": 0, "too_close_to_tell": 2}, "mean_difference": -3.37, "mean_absolute_difference_as_percent_of_the_mean_size": 4.6, "mean_absolute_difference_in_changes_between_members_as_percent_of_their_mean_size": 13.2}, "PBEsol against r²SCAN+rVV10": {"on_each_member's_sign": {"agree": 6, "disagree": 0}, "on_each_pair's_order": {"agree": 13, "disagree": 0, "too_close_to_tell": 2}, "mean_difference": -4.25, "mean_absolute_difference_as_percent_of_the_mean_size": 5.8, "mean_absolute_difference_in_changes_between_members_as_percent_of_their_mean_size": 15.7}, "LDA against r²SCAN+rVV10": {"on_each_member's_sign": {"agree": 6, "disagree": 0}, "on_each_pair's_order": {"agree": 13, "disagree": 0, "too_close_to_tell": 2}, "mean_difference": -0.767, "mean_absolute_difference_as_percent_of_the_mean_size": 2.6, "mean_absolute_difference_in_changes_between_members_as_percent_of_their_mean_size": 19.4}, "HSE06 against r²SCAN+rVV10": {"on_each_member's_sign": {"agree": 6, "disagree": 0}, "on_each_pair's_order": {"agree": 12, "disagree": 0, "too_close_to_tell": 3}, "mean_difference": -5.35, "mean_absolute_difference_as_percent_of_the_mean_size": 7.3, "mean_absolute_difference_in_changes_between_members_as_percent_of_their_mean_size": 18.7}}}, {"quantity": "the polarisation that reverses by the layered hexagonal structure, in μC/cm²", "methods_and_checks": ["DFT, from structures that the learned potential PET-MAD proposed. Each semilocal functional has its own relaxations, and any other method is a single point on those of r²SCAN+rVV10. The nearest checks against measurements follow, for r²SCAN+rVV10. The polarisation, against the remanent one of AlScN, AlBN, AlYN, AlGdN, GaScN and ZnMgO films: 7% off on 15 values (mark 10%); the changes are 37% off; 6 of 6 go the right way. This met our marks."], "members": [{"member": "AlN", "r²SCAN+rVV10": 127.3, "r²SCAN": 127.1, "PBEsol": 126.2, "LDA": 128.2}, {"member": "GaN", "r²SCAN+rVV10": 127.2, "r²SCAN": 126.6, "PBEsol": 126.9, "LDA": 129.5}, {"member": "Al0.75Sc0.25N", "r²SCAN+rVV10": 109.8, "r²SCAN": 110.2, "PBEsol": 108.2, "LDA": 109.1}, {"member": "Al0.67Sc0.33N", "r²SCAN+rVV10": 102.5, "r²SCAN": 103.4, "PBEsol": 100.3, "LDA": 100.4}, {"member": "Al0.83Sc0.17N", "r²SCAN+rVV10": 115.6, "r²SCAN": 115.8, "PBEsol": 114.3, "LDA": 115.6}, {"member": "Ga0.75Sc0.25N", "r²SCAN+rVV10": 113.3, "r²SCAN": 113.3, "PBEsol": 113.4, "LDA": 115.1}], "agreement": {"margin": 0.3, "all methods": {"on_each_member's_sign": {"agree": 6, "disagree": 0}, "on_each_pair's_order": {"agree": 14, "disagree": 1}}, "r²SCAN against r²SCAN+rVV10": {"on_each_member's_sign": {"agree": 6, "disagree": 0}, "on_each_pair's_order": {"agree": 14, "disagree": 0, "too_close_to_tell": 1}, "mean_difference": 0.117, "mean_absolute_difference_as_percent_of_the_mean_size": 0.3, "mean_absolute_difference_in_changes_between_members_as_percent_of_their_mean_size": 5.3}, "PBEsol against r²SCAN+rVV10": {"on_each_member's_sign": {"agree": 6, "disagree": 0}, "on_each_pair's_order": {"agree": 14, "disagree": 0, "too_close_to_tell": 1}, "mean_difference": -1.07, "mean_absolute_difference_as_percent_of_the_mean_size": 0.9, "mean_absolute_difference_in_changes_between_members_as_percent_of_their_mean_size": 8.7}, "LDA against r²SCAN+rVV10": {"on_each_member's_sign": {"agree": 6, "disagree": 0}, "on_each_pair's_order": {"agree": 14, "disagree": 0, "too_close_to_tell": 1}, "mean_difference": 0.367, "mean_absolute_difference_as_percent_of_the_mean_size": 1.1, "mean_absolute_difference_in_changes_between_members_as_percent_of_their_mean_size": 17.0}}}]}